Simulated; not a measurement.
{"formula": "K2Cd(SeO4)2·2H2O", "space_group": "P-1", "property": "spin–orbit splittings at the band edges", "method": {"name": "r²SCAN with spin–orbit coupling", "program": "dft", "known_error": "In our tests on 11 semiconductors with no atom heavier than tellurium, r²SCAN's split-off energies were typically 5% under the measured ones (in Carrier and Wei, arXiv:cond-mat/0403409), while its gaps are usually too narrow, and its spin splittings have had only one test against measurement (Sakano et al., arXiv:1205.3005)."}, "notes": ["The bands, and so the gap, were made self-consistent with spin–orbit coupling, with no atom moved.", "The crystal has an inversion, which with time reversal keeps every level twofold, so no band's spins are split.", "Coordinates of k are in the reciprocal axes of the conventional cell.", "The remaining notes are on the crystal's structure and ground state.", "The gap in r²SCAN is typically 20 to 30% too narrow, by our tests."], "values": {"r²SCAN_gap_without_the_coupling_eV": 3.97, "r²SCAN_gap_with_the_coupling_eV": 3.97, "valence_top_at": "zone-boundary point k = (0.5, 0.5, 0.5)", "conduction_bottom_at": "Γ", "valence_spin_splitting_meV": 0, "valence_spin_splitting_coefficient_α_eV_Å": 0, "conduction_spin_splitting_meV": 0, "conduction_spin_splitting_coefficient_α_eV_Å": 0}, "structure": {"cell": {"a": 6.593, "b": 7.529, "c": 11.42, "alpha": 72.03, "beta": 74.6, "gamma": 69.99}, "sites": [["K", "2i", 0.1993, 0.2502, 0.0977], ["K", "2i", 0.2677, 0.7337, 0.4228], ["Cd", "2i", 0.2489, 0.0297, 0.7515], ["H", "2i", 0.1758, 0.4271, 0.7099], ["H", "2i", 0.3053, 0.6297, 0.8413], ["H", "2i", 0.3456, 0.6887, 0.6972], ["H", "2i", 0.3641, 0.3357, 0.7918], ["Se", "2i", 0.2614, 0.769, 0.0749], ["Se", "2i", 0.2621, 0.235, 0.4162], ["O", "2i", 0.043, 0.4009, 0.3721], ["O", "2i", 0.1244, 0.8757, 0.1916], ["O", "2i", 0.1221, 0.6501, 0.0463], ["O", "2i", 0.1867, 0.0918, 0.5523], ["O", "2i", 0.2357, 0.7191, 0.7716], ["O", "2i", 0.3082, 0.32, 0.7248], ["O", "2i", 0.316, 0.9432, 0.9512], ["O", "2i", 0.3758, 0.0962, 0.3142], ["O", "2i", 0.4402, 0.3365, 0.426], ["O", "2i", 0.4984, 0.6251, 0.1129]], "relaxed_in": "r²SCAN", "starting_structure": "a measured one from the Crystallography Open Database"}, "ground_state": {"method": "r²SCAN", "program": "dft", "energy_above_hull_meV_per_atom": 0, "magnetic_order": "none"}, "notes_on_the_results": {"notes": ["Without the coupling, neither edge is a threefold level that lies clear of the other bands, so no split-off energy is given."]}, "run_times": {"this_property": ["r²SCAN+SOC single point with band energies (38 atoms, 18 k-points, with a search for the band edges over many further k-points): 29 s on 16 vCPUs (AMD EPYC)."]}}